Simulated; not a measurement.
{"formula": "LiFe(SO4)2", "space_group": "P2_1", "property": "refractive index and optical absorption", "method": {"name": "r²SCAN+U by independent particles, moved to HSE06's gap, without excitons, local fields, phonons or spin–orbit coupling", "program": "dft", "known_error": "We have no test on magnets, and in our tests on 54 other crystals with direct gaps over 1.2 eV, it missed the refractive index measured below the gap by 3% on average."}, "notes": ["In a magnet one shift for all transitions is crude, and those within an ion's own shell, which colour many such crystals, are missing.", "The onsets share the error of HSE06's gap. In our tests on 44 magnetic insulators of 3d metals, HSE06 missed the measured gap, mostly an edge of absorption, by 0.7 eV on average, and was usually too wide.", "Coordinates of k are in the reciprocal axes of the conventional cell.", "The remaining notes are on the crystal's structure and ground state.", "In our tests on oxides, the gap in r²SCAN with a U missed measured ones by 0.5 eV on average, and was about as often too wide as too narrow.", "r²SCAN+U can choose the wrong magnetic order, or give one to a crystal that really has none."], "values": {"refractive_index_at_long_wavelengths": 1.76, "electronic_permittivity": 3.1, "refractive_index_at_589_nm": 1.81, "refractive_index_at_589_nm_by_polarisation": {"at 16° from c": 1.81, "at 22° from a": 1.82, "along b": 1.82}, "birefringence_at_long_wavelengths": 0.006, "birefringence_at_589_nm": 0.011, "abbe_number": 17, "onset_of_direct_absorption_at_1_per_μm_eV": 3.59, "onset_above_band_gap_eV": 0.09, "onset_of_direct_absorption_at_10_per_μm_eV": 3.68, "direct_absorption_at_589_nm_per_μm": 0, "efficiency_of_an_ideal_solar_cell_0.5_μm_thick_by_direct_absorption_percent": 1.0}, "structure": {"cell": {"a": 4.812, "b": 8.405, "c": 6.758, "beta": 95.57}, "sites": [["Li", "2a", 0.1958, 0, 0.2808], ["Fe", "2a", 0.252, 0.0276, 0.7542], ["S", "2a", 0.2099, 0.7068, 0.0111], ["S", "2a", 0.2942, 0.348, 0.4886], ["O", "2a", -0.0028, 0.4028, 0.4574], ["O", "2a", 0.0661, 0.6687, 0.1911], ["O", "2a", 0.0824, 0.6335, 0.8334], ["O", "2a", 0.1971, 0.8843, 0.9896], ["O", "2a", 0.295, 0.1709, 0.5116], ["O", "2a", 0.4352, 0.4204, 0.6632], ["O", "2a", 0.4296, 0.3857, 0.3053], ["O", "2a", 0.4933, 0.1592, 0.9471]], "relaxed_in": "r²SCAN+U (U = 2.5 eV on Fe)", "starting_structure": "a calculated one from the Alexandria database"}, "ground_state": {"method": "r²SCAN+U", "program": "dft", "energy_above_hull_meV_per_atom": 10, "magnetic_order": "antiferromagnetic"}, "notes_on_the_results": {"notes": ["Every transition is moved up by 1.10 eV, which makes the least direct gap 3.52 eV, as in HSE06. That is also its band gap, to within 0.02 eV.", "The transition across r²SCAN+U's least direct gap, at the zone-boundary point k = (0, 0, 0.5), is weak: its Kane energy 2|p|²/m is 0.03 eV, as a mean over polarisations. No transition at that point up to 3.0 eV higher has a mean Kane energy of 1 eV.", "The polarisations' onsets lie close together: their spread, from where one reaches 1 per μm to where all do, is 0.04 eV.", "Up to 11 eV, the mean ε₂, smoothed by 0.1 eV, has peaks of 2.2 at 3.8 eV, 1.6 at 5.0 eV and 1.2 at 6.2 eV."]}, "run_times": {"this_property": ["HSE06 single point with band energies (24 atoms, 24 k-points, bands at 4 k-points, spin-polarised): 70 s on 16 vCPUs (Intel Xeon).", "r²SCAN+U single point with independent-particle optics (24 atoms, 144 k-points, 36-point k-mesh for the optics, 152 bands, k·p interpolation between the k-points, spin-polarised): 1.9 min on 16 vCPUs (Intel Xeon).", "r²SCAN+U single point with independent-particle optics (24 atoms, 144 k-points, 1 k-point for the optics, 43 empty bands, spin-polarised): 3.2 min on 16 vCPUs (Intel Xeon).", "Together these used 1.7 vCPU-hours."]}}